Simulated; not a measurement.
{"material": "amorphous Ge₄₁Se₅₉", "family": "selector and phase-change alloys", "design": {"base": "Se", "second": "Ge", "second_percent": 41, "third": null, "third_percent": 0, "fourth": null, "fourth_percent": 0}, "nominal_atomic_percent": {"Ge": 41.0, "Se": 59.0}, "method": "One cell of this glass, which learned potentials quenched from the melt and DFT then relaxed. One cell's values scatter about the glass's. The melts were cooled under a load, which was chosen to bring six trial glasses near their measured densities. So fast a quench leaves more disorder than a real glass has, and the composition may really crystallise or unmix. VASP then calculated the cells in r²SCAN+rVV10 at one k-point, without spin. A cell counts as relaxed if no force is over 0.15 eV/Å. A learned potential proposes how the ions follow a strain or a field, and directions in which it slides are pinned. That can leave one cell's modulus a fifth too high. The moduli are Voigt's averages, an upper bound. Neighbours are counted within 0.4 Å of the sum of their covalent radii but not across four-membered rings, and their means are over the atoms. The mean bond length averages each kind of bond's median. The formation energy is from the elements' crystals and molecules, whose runs had their own cutoff and k-meshes, with no correction. The electrons' responses are plain r²SCAN's. The spectrum is of independent electrons on a finer mesh, with the empty bands raised by HSE06's shift. Tauc's line is fitted where α is 100,000 to 400,000 per cm. The index is at 1550 nm, from that spectrum alone. The index leaves out the defects' absorption, below the Tauc gap or under 0.25 eV in r²SCAN. A nearly gapless cell's index can be a fifth from the others'.", "check_against_measurements": {"summary": "Against measurements on chalcogenide films and glasses, this method's mean error, and its root-mean-square error in a change, were: density 3% low and 4% (32 cases, and 1 with no value); Young's modulus 14% low and 20% (32 cases); index 7% high and 11% (18 cases); dielectric constant κ 4% high and 24% (8 cases, and 2 with no value); Tauc gap 22% low and 29% (27 cases). Over amorphous materials of all sorts, they were 1% high and 2% for 50 bond lengths, and 1% high and 13% for 53 coordination numbers. Between like materials the Tauc gap did no better than predicting no change. There were too few cases to judge dielectric constant κ. No formation energy or thermal conductivity was compared.", "properties": {"density": {"bar": "met", "least_change_taken_as_resolved": "10%"}, "Young's modulus": {"bar": "missed, with an error in a change of 20%, against a bar of 13% and 44% for predicting no change", "least_change_taken_as_resolved": "22%"}, "refractive index": {"bar": "missed, with an error in a change of 11%, against a bar of 3.5% and 22% for predicting no change", "least_change_taken_as_resolved": "13%"}, "mean bond length": {"bar": "missed, with an error in a change of 2.7% among films, against a bar of 2% and 22% for predicting no change", "least_change_taken_as_resolved": "4%"}, "mean coordination number": {"bar": "missed, with an error in a change of 13% (15% among films), against a bar of 10% and 69% for predicting no change", "least_change_taken_as_resolved": "17%"}}, "failed": {"Tauc gap, between like materials": "an error in a change of 29%, against a bar of 9% and 24% for predicting no change"}}, "atoms_in_the_cell": {"Ge": 41, "Se": 59}, "density_g_per_cm3": 4.54, "youngs_modulus_gpa": 23.524, "mean_coordination": 2.8, "mean_bond_length_angstrom": 2.422, "formation_energy_ev_per_atom": -0.17, "static_dielectric_constant": 14.543, "refractive_index": 2.912, "tauc_gap_ev": 1.149, "bulk_modulus_gpa": 17.016, "shear_modulus_gpa": 9.264, "electronic_dielectric_constant": 8.086, "hse06_gap_between_levels_at_gamma_ev": 1.258, "failures": [], "structure_from_the_learned_potential": {"cubic_cell_side_angstrom": 14.001, "positions_angstrom": {"Ge": [[0.699, 10.16, 5.551], [4.335, 12.836, 5.645], [2.872, 11.005, 4.507], [4.57, 4.542, 3.58], [12.949, 8.862, 9.077], [12.741, 9.864, 2.622], [6.649, 11.328, 9.151], [4.171, 1.766, 9.567], [13.535, 12.663, 0.33], [12.53, 6.785, 4.649], [7.081, 11.34, 12.704], [2.806, 7.308, 12.097], [1.842, 9.984, 0.408], [8.351, 3.9, 0.326], [10.968, 13.424, 4.63], [7.822, 7.271, 2.658], [11.78, 4.432, 10.532], [9.64, 2.059, 7.987], [2.428, 0.262, 10.661], [7.205, 13.902, 9.458], [11.667, 9.573, 12.659], [9.644, 10.488, 10.469], [0.299, 5.017, 0.608], [1.719, 12.166, 8.654], [4.085, 2.405, 5.999], [5.229, 10.754, 1.499], [11.329, 5.334, 6.608], [8.603, 11.827, 2.179], [13.191, 7.739, 13.203], [5.612, 8.908, 6.11], [1.179, 0.046, 4.533], [12.425, 11.023, 6.007], [6.026, 0.159, 1.634], [13.544, 2.594, 8.614], [4.406, 5.288, 10.54], [5.831, 5.903, 0.036], [7.327, 3.333, 10.899], [1.413, 3.913, 3.97], [13.952, 1.714, 12.795], [9.717, 1.131, 2.414], [8.082, 6.923, 6.032]], "Se": [[6.08, 3.178, 4.739], [10.562, 3.094, 6.011], [10.74, 11.088, 4.311], [8.475, 6.261, 0.327], [3.448, 12.123, 10.277], [11.308, 2.015, 9.706], [5.282, 12.668, 13.649], [0.599, 7.539, 11.323], [6.702, 5.622, 11.042], [5.386, 0.673, 7.839], [3.572, 0.689, 4.062], [13.053, 5.187, 8.313], [6.313, 12.199, 3.246], [0.393, 8.243, 1.239], [12.082, 10.879, 10.592], [7.828, 9.213, 5.284], [3.814, 7.501, 9.952], [8.658, 10.242, 8.361], [8.838, 0.496, 4.554], [3.219, 5.008, 12.609], [6.127, 9.937, 11.107], [0.805, 11.189, 12.713], [0.24, 13.632, 9.824], [12.313, 0.036, 12.626], [2.265, 13.62, 6.868], [2.906, 3.523, 2.145], [11.463, 9.267, 7.206], [1.158, 9.913, 8.034], [0.653, 7.804, 5.161], [0.388, 2.266, 5.288], [12.382, 13.378, 6.557], [9.047, 13.767, 7.795], [8.692, 5.573, 4.231], [11.198, 7.965, 3.079], [2.196, 0.875, 12.931], [5.347, 6.543, 2.561], [12.082, 5.756, 13.67], [9.641, 6.558, 7.798], [4.85, 10.469, 7.724], [9.983, 3.413, 1.963], [5.871, 6.678, 6.914], [8.99, 12.421, 11.732], [3.618, 3.933, 8.749], [13.638, 2.66, 0.9], [4.011, 8.913, 4.335], [9.184, 2.904, 12.3], [8.465, 13.994, 0.713], [11.951, 0.392, 2.724], [9.655, 8.568, 11.856], [2.954, 5.152, 5.289], [6.09, 3.431, 0.591], [5.424, 2.042, 11.58], [7.728, 10.049, 0.593], [2.412, 11.565, 2.136], [13.412, 4.995, 3.134], [3.779, 8.764, 13.727], [11.47, 10.986, 0.6], [0.097, 3.436, 11.04], [7.829, 3.457, 8.593]]}}, "structure_relaxed_by_dft": {"cubic_cell_side_angstrom": 14.083, "positions_angstrom": {"Ge": [[0.794, 10.365, 5.483], [4.425, 13.097, 5.78], [3.001, 11.259, 4.537], [4.569, 4.629, 3.683], [13.027, 8.895, 9.038], [12.73, 10.111, 2.472], [6.731, 11.235, 9.237], [4.225, 1.74, 9.647], [13.653, 12.774, 0.332], [12.484, 7.227, 4.68], [7.111, 11.261, 12.78], [2.794, 7.356, 12.16], [1.882, 10.076, 0.367], [8.341, 3.904, 0.385], [10.97, 13.502, 4.668], [7.924, 7.301, 2.703], [11.766, 4.32, 10.646], [9.67, 1.812, 8.218], [2.484, 0.239, 10.75], [7.203, 13.764, 9.667], [11.818, 9.713, 12.676], [9.704, 10.465, 10.498], [0.371, 5.127, 0.67], [1.768, 12.221, 8.708], [4.104, 2.532, 6.137], [5.146, 10.772, 1.506], [11.332, 5.097, 6.498], [8.537, 11.883, 2.25], [13.323, 7.88, 13.271], [5.728, 9.008, 6.087], [1.208, 0.157, 4.518], [12.566, 11.128, 5.947], [5.983, 0.133, 1.48], [13.53, 2.533, 8.694], [4.444, 5.244, 10.715], [5.854, 5.962, 0.077], [7.373, 3.24, 11.051], [1.362, 4.032, 3.961], [0.003, 1.786, 12.9], [9.656, 1.089, 2.438], [8.214, 6.962, 6.107]], "Se": [[6.101, 3.32, 4.893], [10.511, 2.728, 6.257], [10.807, 11.171, 4.292], [8.538, 6.264, 0.372], [3.527, 12.172, 10.315], [11.358, 1.82, 9.919], [5.306, 12.641, 13.619], [0.62, 7.665, 11.352], [6.753, 5.539, 11.239], [5.506, 0.764, 7.892], [3.606, 0.848, 4.186], [12.967, 5.035, 8.472], [6.206, 12.309, 3.188], [0.406, 8.39, 1.219], [12.113, 10.976, 10.563], [7.956, 9.279, 5.317], [3.895, 7.461, 10.051], [8.726, 10.13, 8.393], [8.755, 0.316, 4.525], [3.182, 5.055, 12.756], [6.191, 9.826, 11.177], [0.869, 11.312, 12.764], [0.31, 13.623, 9.962], [12.46, 0.088, 12.741], [2.249, 13.722, 6.929], [2.953, 3.577, 2.213], [11.643, 9.248, 7.073], [1.165, 10.0, 8.004], [0.723, 8.196, 4.638], [0.271, 2.337, 5.203], [12.407, 13.474, 6.58], [9.054, 13.608, 8.045], [8.817, 5.629, 4.268], [11.226, 8.237, 2.785], [2.257, 0.928, 13.015], [5.392, 6.598, 2.626], [12.22, 5.9, 13.761], [9.691, 6.462, 7.85], [4.961, 10.587, 7.696], [9.929, 3.374, 2.051], [5.921, 6.774, 6.86], [8.921, 12.433, 11.714], [3.674, 3.945, 8.877], [13.741, 2.754, 0.912], [4.149, 9.14, 4.294], [9.19, 2.801, 12.513], [8.475, 14.001, 0.695], [11.905, 0.406, 2.726], [9.814, 8.599, 11.951], [2.922, 5.211, 5.362], [6.062, 3.492, 0.645], [5.417, 1.998, 11.71], [7.806, 10.06, 0.605], [2.578, 11.675, 2.088], [13.56, 5.224, 3.112], [3.798, 8.803, 13.804], [11.519, 11.249, 0.407], [0.077, 3.43, 11.122], [7.99, 3.394, 8.799]]}}, "run_times": ["melt and quench on a learned NEP in LAMMPS, and an anneal on PET-MAD-S 1.6, 6 runs (100 atoms): 1,104 to 1,152 s each on 4 vCPUs (AMD EPYC).", "r²SCAN+rVV10 relaxation in VASP, 6 runs (100 atoms): 402 to 2,076 s each on 16 vCPUs (AMD EPYC, Intel Xeon).", "r²SCAN response to a field in VASP, 4 runs (100 atoms): 1,313 to 1,705 s each on 16 vCPUs (AMD EPYC).", "r²SCAN+rVV10 force constants in VASP, 4 runs (100 atoms): 468 to 787 s each on 16 vCPUs (AMD EPYC).", "r²SCAN+rVV10 elastic constants in VASP, 6 runs (100 atoms): 638 to 1,880 s each on 16 vCPUs (AMD EPYC, Intel Xeon).", "HSE06 levels in VASP, 4 runs (100 atoms): 142 to 211 s each on 16 vCPUs (AMD EPYC).", "r²SCAN optical spectrum in VASP, 4 runs (100 atoms): 346 to 645 s each on 16 vCPUs (AMD EPYC, Intel Xeon)."]}